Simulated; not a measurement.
{"formula": "PbCu(HF2)F4", "space_group": "P-1", "property": "effective masses", "method": {"name": "r²SCAN without spin–orbit coupling or phonons, as the bare bands' conductivity masses, averaged over each edge's carriers at 300 K", "program": "The DFT code and BoltzTraP2 26.3.1"}, "notes": ["A carrier's mass is the harmonic mean over directions.", "The distance to the next band is the least at one k-point, among the states within 0.1 eV of the edge.", "Spin–orbit coupling on its heavy atoms can change the masses markedly.", "Coordinates of k are in the reciprocal axes of the conventional cell.", "The remaining notes are on the crystal's structure and ground state.", "r²SCAN puts Cu's and Ag's filled d levels too high, so such a compound's gap is typically 1 to 2 eV too narrow, and can close."], "caution": "Some of these results are doubtful; see the notes after them.", "values": {"electron_mass_mₑ": 1.9, "electron_masses_by_direction_mₑ": {"at 13° from [01−1]": 0.85, "at 24° from [011]": 2.8, "at 13° from the normal to the bc plane": 16}, "electron_density_of_states_mass_mₑ": 2.9, "effective_density_of_conduction_states_at_300_K_per_cm3": 1.3e+20, "conduction_bottom_at": "zone-boundary point k = (0.5, −0.5, 0)", "distance_to_the_next_conduction_band_eV": "over 5", "hole_mass_mₑ": 2.8, "hole_masses_by_direction_mₑ": {"at 19° from [1−1−1]": 1.7, "at 20° from [111]": 2.6, "at 23° from b": 11}, "hole_density_of_states_mass_mₑ": 4.6, "effective_density_of_valence_states_at_300_K_per_cm3": 2.5e+20, "valence_top_at": "near k = (0.51, 0.15, −0.1)", "distance_to_the_next_valence_band_eV": 0.52}, "structure": {"cell": {"a": 4.403, "b": 4.941, "c": 5.714, "alpha": 96.33, "beta": 112.88, "gamma": 89.82}, "sites": [["Pb", "1a", 0, 0, 0], ["Cu", "1g", 0, 0.5, 0.5], ["H", "1e", 0.5, 0.5, 0], ["F", "2i", 0.1184, 0.619, 0.2674], ["F", "2i", 0.195, 0.1959, 0.4675], ["F", "2i", 0.4563, 0.7089, 0.9259]], "relaxed_in": "r²SCAN", "starting_structure": "a calculated one from the Alexandria database"}, "ground_state": {"method": "r²SCAN", "program": "dft", "energy_above_hull_meV_per_atom": 71, "magnetic_order": "none"}, "notes_on_the_results": {"notes": ["Electrons, whose edge lies at the zone-boundary point k = (0.5, −0.5, 0): 0.85 mₑ at 13° from [01−1], 2.78 at 24° from [011] and 16.1 at 13° from the normal to the bc plane, with a harmonic mean of 1.88. Their density-of-states mass, with all bands and valleys, is 2.95 mₑ. At the edge's own wavevector, the next band lies 5.52 eV higher. Among the states within 0.1 eV of the edge, that vertical distance falls to about 5.03 eV.", "HSE06 puts the valence top at zone-boundary point k = (0.5, −0.5, 0), so the holes' masses may differ from these.", "The gap of these bands, 1.14 eV, is well under HSE06's with spin–orbit coupling, 2.36, so their edges may be other states than the real ones, or have other shapes."], "on_the_method": {"known_error": "These bands' gap is far from HSE06's, which our tests don't cover, and a light band's mass can then be off by a factor of two or more."}}, "run_times": {"this_property": ["r²SCAN single point with band energies, 5 runs (9 atoms, 80 k-points): from 6 s to 15 s (both of those: bands at 320 k-points) on 16 vCPUs (Intel Xeon), summing to 46 s.", "r²SCAN single point with band energies (9 atoms, 80 k-points, bands at 1 k-point): 8 s on 4 vCPUs (Intel Xeon).", "BoltzTraP2, band interpolation and Boltzmann transport (9 atoms, 2 bands, 798 irreducible k-points): 19 s on 4 vCPUs (Intel Xeon).", "Together these used 14 vCPU-minutes."]}}